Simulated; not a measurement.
{"formula": "CuPN2", "space_group": "I-42d", "property": "piezoelectric response", "method": {"name": "r²SCAN, from the Berry phases and stresses of strained cells, the Born charges and the vibrations at Γ, at 0 K", "program": "dft", "known_error": "In our tests of r²SCAN on three crystals like wurtzite, d₃₃ was 2 to 20% from the measured one, and a soft crystal's coefficients, or those whose electrons' and atoms' parts largely cancel, can be much further off."}, "notes": ["The coefficients are the independent ones of one domain, in Voigt's notation, with x along a and y in the plane of a and b. e is for a held strain, and d for a free crystal.", "The remaining notes are on the crystal's structure and ground state.", "The gap in r²SCAN is typically 20 to 30% too narrow, by our tests."], "caution": "Some of these results are doubtful; see the notes after them.", "structure": {"cell": {"a": 4.461, "c": 7.692}, "sites": [["Cu", "4a", 0, 0, 0], ["P", "4b", 0, 0, 0.5], ["N", "8d", 0.3341, 0.25, 0.125]], "relaxed_in": "r²SCAN", "starting_structure": "a calculated one from the Materials Project"}, "values": {"largest_longitudinal_e_C_per_m2": 0.19, "largest_longitudinal_d_pC_per_N": 0.7, "largest_shear_d_pC_per_N": 1.4, "size_of_hydrostatic_d_pC_per_N": 0.0, "largest_longitudinal_g_mV_m_per_N": 7.9, "largest_thickness_coupling_k2_percent": 0.1, "largest_shear_thickness_coupling_k2_percent": 0.3, "largest_clamped_film_e31f_C_per_m2": 0.19, "largest_harvesting_figure_GPa": 0.4, "e_C_per_m2": {"e14": 0.19, "e36": 0.11}, "d_pC_per_N": {"d14": 1.4, "d36": 0.9}, "elastic_constants_GPa": {"C11": 315, "C12": 152, "C13": 180, "C33": 357, "C44": 135, "C66": 128}}, "ground_state": {"method": "r²SCAN", "program": "dft", "energy_above_hull_meV_per_atom": 16, "magnetic_order": "none"}, "notes_on_the_results": {"notes": ["The longitudinal e is largest in size along (x, y, z) = (0.58, 0.58, 0.58), at +0.19 C/m². Of that, −0.91 comes from the electrons with the atoms held, and +1.10 from the atoms' shifts.", "A plate's most nearly longitudinal thickness vibration has a coupling k² of up to 0.1%, with the plate's normal along (x, y, z) = (0.59, 0.59, 0.55). Along it, the static permittivity with the cell held is 10.3, and the stiffness against stretching is 398 GPa. A shear thickness vibration's k² is up to 0.3%, with the normal along the lattice's [110].", "In a film that its substrate holds in the plane, the transverse coefficient e₃₁,f, which is the charge on its faces for a stretch in the plane, is up to 0.19 C/m² in size, with the film's normal along a. The harvesting figure e₃₁,f²/ε is up to 0.4 GPa, with the normal along a, where the film's relative permittivity is 10.3.", "In size, the largest longitudinal d is 0.7 pC/N, along (x, y, z) = (0.58, 0.58, 0.58). The largest voltage coefficient g of a plate with electrodes on its faces, which is d over the free crystal's permittivity, both along its normal, is 7.9 mV m/N, along (x, y, z) = (0.58, 0.58, 0.58). The largest shear coefficient of any cut is 1.4 pC/N in size, with the field along a, and the shear in the plane normal to the field. The crystal isn't polar, so an equal pressure on all sides gives no polarisation.", "The electrons' and the atoms' parts largely cancel, so e and the figures that follow from it are rough."]}, "run_times": {"this_property": ["r²SCAN DFPT Γ-point phonons, permittivity and Born charges with their ground state (8 atoms, 200 k-points, 640-point k-mesh for the field's response in a reduced basis): 3.5 min on 16 vCPUs (Intel Xeon).", "r²SCAN single point with Berry-phase polarisation, 5 runs (8 atoms, 6×6×6 k-mesh): 11 to 18 s each on 4 vCPUs (Intel Xeon), summing to 76 s.", "Together these used 61 vCPU-minutes."]}}